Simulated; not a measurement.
{"formula": "K6Co2O5", "space_group": "P4_2/mnm", "property": "electronic permittivity and Born charges", "method": {"name": "HSE06 perturbation theory, with the ions held, on the structure from r²SCAN+U (U = 2.3 eV on Co), in its magnetic order and averaged over that order's domains", "program": "dft", "known_error": "In our tests of HSE06 on 15 magnetic insulators, beside four in which it gave no value or didn't finish, the electronic permittivity was typically 6% from the measured one, and no crystal's mean error was much over 10%, except in two compounds of Eu, whose values were 20 and 51% too high."}, "notes": ["The indices and the reflectance, at normal incidence, hold well below the gap and above the vibrations, and the polarisability is by Clausius and Mossotti's relation. A single permittivity is a mean over directions, and the single index and the reflectance follow from the mean electronic permittivity. The principal indices are listed lowest first, and the birefringence is their spread.", "Tensors have x along a and y in the plane of a and b, and a Born tensor is that of the atom at its site's listed position, with a row for each direction of the field. An element's sites are numbered in the structure's order.", "The structure's stability wasn't tested in HSE06.", "The remaining notes are on the crystal's structure and ground state.", "In our tests on oxides, the gap in r²SCAN with a U missed measured ones by 0.5 eV on average, and was about as often too wide as too narrow.", "r²SCAN+U can choose the wrong magnetic order, or give one to a crystal that really has none."], "values": {"electronic_permittivity": 2.91, "refractive_index": 1.71, "principal_refractive_indices": [1.696, 1.696, 1.729], "birefringence": 0.033, "reflectance_below_the_gap": 0.068, "electronic_polarisability_Å3_per_formula_unit": 23.7, "electronic_permittivity_tensor": [[2.88, 0, 0], [0, 2.88, 0], [0, 0, 2.99]], "born_charges_e": [{"site": "K1", "mean": 1.11, "tensor": [[1.11, -0.07, 0], [0.07, 1.11, 0], [0, 0, 1.1]]}, {"site": "K2", "mean": 1.11, "tensor": [[0.99, 0.01, 0], [0.01, 0.99, 0], [0, 0, 1.35]]}, {"site": "K3", "mean": 1.16, "tensor": [[1.28, 0.01, 0], [0.01, 1.28, 0], [0, 0, 0.94]]}, {"site": "Co", "mean": 1.43, "tensor": [[0.67, -1.28, 0], [-1.28, 0.67, 0], [0, 0, 2.94]]}, {"site": "O1", "mean": -1.94, "tensor": [[-1.98, 1.21, 0], [1.21, -1.98, 0], [0, 0, -1.87]]}, {"site": "O2", "mean": -1.92, "tensor": [[-1.53, -0.32, -0.49], [-0.32, -1.53, -0.49], [-0.31, -0.31, -2.69]]}]}, "structure": {"cell": {"a": 6.545, "c": 11.919}, "sites": [["K", "4d", 0, 0.5, 0.25], ["K", "4e", 0, 0, 0.2182], ["K", "4f", 0.3204, 0.3204, 0], ["Co", "4g", 0.2076, 0.7924, 0], ["O", "2a", 0, 0, 0], ["O", "8j", 0.2094, 0.2094, 0.3617]], "relaxed_in": "r²SCAN+U (U = 2.3 eV on Co)", "starting_structure": "a measured one from the Crystallography Open Database"}, "ground_state": {"method": "r²SCAN+U", "program": "dft", "energy_above_hull_meV_per_atom": 0, "magnetic_order": "antiferromagnetic"}, "run_times": {"this_property": ["HSE06 single point (26 atoms, 8 k-points, spin-polarised): 4.3 min on 16 vCPUs (AMD EPYC).", "HSE06 DFPT permittivity and Born charges with their ground state (26 atoms, 8 k-points, further k-points of its own for the field's response, spin-polarised): 7.7 min on 32 vCPUs (AMD EPYC).", "Together these used 5.2 vCPU-hours."]}}